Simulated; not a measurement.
{"formula": "Nb3Mo2Ir", "space_group": "Cmmm", "property": "relaxed structure and formation energy", "method": {"name": "r²SCAN", "program": "dft", "known_error": "On alloys and other crystals with few anions or none in our tests, it missed measured formation enthalpies by 0.05 eV per atom and volumes by 1.5% on average. Its competing phases and elements may have used any of our builds. Put on one zero, their energies agreed within 0.13 meV per atom in nine of ten, but about one magnetic run in fifty ended in another state."}, "notes": ["A learned potential took the relaxation's first steps, and DFT finished it. No distortion of lower symmetry was looked for, except any that an order of spins or orbitals brings, so the crystal may be unstable against one.", "The values with spin–orbit coupling rest on a further run, with no atom moved. All the others leave it out.", "The hull is built from a list of measured and predicted phases of these elements, in the same method. Most of those were relaxed by a learned potential and then loosely by DFT, which in a few left the potential's cell as it was.", "In our tests the cohesive energies of 22 transition metals missed by 0.4 eV per atom on average, and a compound carries its elements' errors in proportion.", "The states at the Fermi level are averaged over about 0.1 eV.", "A label such as Nb1 counts that element's sites, in the structure's order.", "The formation energy is relative to bcc Nb, bcc Mo and fcc Ir.", "Our list of phases has no other structure of this formula, so none was compared."], "structure": {"cell": {"a": 4.522, "b": 13.5, "c": 3.238}, "sites": [["Nb", "2a", 0, 0, 0], ["Nb", "4i", 0, 0.331, 0], ["Mo", "4j", 0, 0.164, 0.5], ["Ir", "2c", 0.5, 0, 0.5]], "relaxed_in": "r²SCAN", "before_relaxation": {"source": "a calculated one from the Alexandria database", "space_group": "Cmmm", "cell": {"a": 4.546, "b": 13.567, "c": 3.253}, "sites": [["Nb", "2a", 0, 0, 0], ["Nb", "4i", 0, 0.3311, 0], ["Mo", "4j", 0, 0.1642, 0.5], ["Ir", "2c", 0.5, 0, 0.5]]}}, "values": {"formation_energy_eV_per_atom": -0.314, "energy_above_hull_meV_per_atom": 11, "cohesive_energy_eV_per_atom": 6.59, "band_gap_eV": 0.0, "states_at_fermi_level_per_eV_per_atom": 0.43, "unenhanced_sommerfeld_coefficient_mJ_per_K2_per_mol_of_atoms": 1.0, "density_g_per_cm3": 11.14, "volume_Å3_per_atom": 16.47, "magnetic_order": "none", "formation_energy_with_spin_orbit_eV_per_atom": -0.317, "band_gap_with_spin_orbit_eV": 0.0, "states_at_fermi_level_with_spin_orbit_per_eV_per_atom": 0.42, "dimensions_of_bonding": 3, "is_polar": false, "nearest_neighbours_Å": {"Nb–Mo": 2.74, "Nb–Ir": 2.78}, "neighbours": {"Nb1": "4 Mo at 2.74 Å, 4 Ir at 2.78 Å and 6 Nb (4 at 3.21 and 2 at 3.24 Å)", "Nb2": "6 Mo (2 at 2.77 and 4 at 2.78 Å), 2 Ir at 2.80 Å and 6 Nb (2 at 3.15, 2 at 3.21 and 2 at 3.24 Å)", "Mo": "8 Nb (2 at 2.74, 2 at 2.77 and 4 at 2.78 Å), 2 Ir at 3.16 Å and 4 Mo at 3.24 Å", "Ir": "8 Nb (4 at 2.78 and 4 at 2.80 Å), 4 Mo at 3.16 Å and 2 Ir at 3.24 Å"}, "lowest_mixture_of_other_formulas": [{"formula": "Nb3Ir", "space_group": "Pm-3n", "share_of_atoms": 0.622, "formation_energy_eV_per_atom": -0.487, "structure_is_from": "the Materials Project"}, {"formula": "NbMo15", "space_group": "Pm-3m", "share_of_atoms": 0.356, "formation_energy_eV_per_atom": -0.026, "structure_is_by_analogy": true}, {"formula": "NbIr", "space_group": "Cmcm", "share_of_atoms": 0.022, "formation_energy_eV_per_atom": -0.59}], "energy_above_that_mixture_meV_per_atom": 11}, "notes_on_the_results": {"notes": ["No lower state came from starting with parallel or opposed spins. The first, coarse run had moments, which died in the relaxation."]}, "run_times": {"relaxation_and_ground_state": ["The learned potential PET-MAD, first guess at the structure, which DFT may not use (6 atoms): 12 s on 4 vCPUs (Intel Xeon).", "r²SCAN single point, 10 runs: from 8 s (6 atoms, 320 k-points, light settings) to 27 s (12 atoms, 160 k-points, spin-polarised, light settings) on 4 vCPUs (AMD EPYC), summing to 2.3 min.", "r²SCAN single point, 2 runs (12 atoms, spin-polarised, light settings): 12 s (192 k-points) and 13 s (168 k-points) on 16 vCPUs (AMD EPYC).", "r²SCAN relaxation, 3 runs (6 atoms): from 9 s to 14 s (both of those: 384 k-points, spin-polarised, 5 steps) on 16 vCPUs (AMD EPYC), summing to 33 s.", "r²SCAN single point with band energies (6 atoms, 432 k-points, bands at 359 k-points): 9 s on 16 vCPUs (AMD EPYC).", "r²SCAN single point with density of states (6 atoms, 243 k-points, 1,944-point k-mesh for the density of states): 17 s on 4 vCPUs (AMD EPYC).", "r²SCAN+SOC single point with density of states (6 atoms, 243 k-points, 1,944-point k-mesh for the density of states): 19 s on 16 vCPUs (AMD EPYC).", "Together these used 34 vCPU-minutes."]}}